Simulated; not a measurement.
{"formula": "LaY2Mg3Pt3", "space_group": "Amm2", "property": "electric field gradients and quadrupole couplings", "method": {"name": "r²SCAN", "program": "dft", "known_error": "These runs use's own PAW data, which differ from the ground state's."}, "notes": ["The gradients are for atoms at rest. Vzz is the tensor's principal value of largest size. A coupling is the size of eQVzz/h, for the isotope's tabulated quadrupole moment Q (Stone, IAEA, INDC(NDS)-0833, 2021). A site's number counts its element's sites in the structure's order.", "Spin–orbit coupling is left out, which can move the gradients at and beside Pt. In our tests it moved some heavy elements' by next to nothing, and Bi's in Bi₂Se₃ by over half."], "caution": "Some of these results are doubtful; see the notes after them.", "values": {"sites": {"La": {"Vzz_1e21_V_per_m2": -0.28, "asymmetry": 0.22, "isotope": "139La", "quadrupole_coupling_size_MHz": 1.4, "highest_NQR_line_MHz": 0.299}, "Y": {"Vzz_1e21_V_per_m2": 2.21, "asymmetry": 0.98}, "Mg1": {"Vzz_1e21_V_per_m2": 0.65, "asymmetry": 0.14, "isotope": "25Mg", "quadrupole_coupling_size_MHz": 3.14, "highest_NQR_line_MHz": 0.937}, "Mg2": {"Vzz_1e21_V_per_m2": 0.84, "asymmetry": 0.62, "isotope": "25Mg", "quadrupole_coupling_size_MHz": 4.06, "highest_NQR_line_MHz": 1.14}, "Pt1": {"Vzz_1e21_V_per_m2": 6.83, "asymmetry": 0.7, "Vzz_axis": "along a"}, "Pt2": {"Vzz_1e21_V_per_m2": -21.7, "asymmetry": 0.89, "Vzz_axis": "at 88° to its shortest bond (to Mg)"}}}, "structure": {"cell": {"a": 4.096, "b": 12.817, "c": 7.533}, "sites": [["La", "2a", 0, 0, 0], ["Y", "4d", 0, 0.2041, 0.3756], ["Mg", "2b", 0.5, 0, 0.3455], ["Mg", "4e", 0.5, 0.1232, 0.6985], ["Pt", "2a", 0, 0, 0.5741], ["Pt", "4e", 0.5, 0.1699, 0.0822]], "relaxed_in": "r²SCAN", "starting_structure": "a calculated one from the Open Quantum Materials Database"}, "ground_state": {"method": "r²SCAN", "program": "dft", "energy_above_hull_meV_per_atom": 11, "magnetic_order": "none"}, "notes_on_the_results": {"notes": ["At Pt1, a coarser mesh of k-points changes the gradient by 7%.", "By Löwdin's projections in the DFT code, Pt1's d orbitals hold 9.32 electrons, and dxy + dx²−y² − (dxz + dyz)/2 − dz² is −0.07, with z along the axis of Vzz; Pt2's d orbitals hold 9.15 electrons, and dxy + dx²−y² − (dxz + dyz)/2 − dz² is −0.03, with z along the axis of Vzz. These counts move charge from anions to cations, so they compare only between sites with like neighbours, and to about 0.03 electron. A positive imbalance makes Vzz more positive, but uneven p orbitals, which aren't counted, often outweigh it.", "The gradient at Pt1 and Pt2 is what is left of large parts that cancel.", "At La, Y, Mg1 and Mg2, a coarser mesh of k-points may change the gradient by up to a quarter, or by 0.04 × 10²¹ V/m² where it is small.", "We haven't compared a gradient at Pt1 and Pt2 with measurement, so the known error doesn't cover it.", "Where the asymmetry is near 1, Vzz's sign and axis say little."]}, "run_times": {"this_property": ["r²SCAN single point with electric field gradients (9 atoms, 2,112 k-points): 3.1 min on 4 vCPUs (Intel Xeon).", "r²SCAN single point with electric field gradients on a coarser k-mesh as a check (9 atoms, 960 k-points): 2.0 min on 4 vCPUs (Intel Xeon).", "r²SCAN single point (9 atoms, 480 k-points): 41 s on 4 vCPUs (AMD EPYC).", "Together these used 23 vCPU-minutes."]}}